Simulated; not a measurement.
{"subject": "ZnSe with Sb on 1.56% of the Se sites (3.4×10²⁰ cm⁻³)", "series": ["Dopants on 1.56% of the Se sites of ZnSe (3.4×10²⁰ cm⁻³)", "Sb on Se in ZnSe"], "host": {"name": "ZnSe", "space_group": "F-43m", "conventional_vectors_ang": {"a": [5.667, 0.0, 0.0], "b": [0.0, 5.667, 0.0], "c": [0.0, 0.0, 5.667]}, "about": "Its lattice was relaxed beforehand in our DFT code, with r²SCAN.", "conduction_edge_at": "Γ", "valence_edge_at": "Γ"}, "cell": {"about": "One neutral dopant in a periodic cell with the undoped lattice, so the dopants form an ordered array, all of them substitutional, with no pairs, clusters or compensating defects. It doesn't show whether so much can be dissolved, or how much of it would be active in a real sample. In particular, one neutral dopant can't form a negative DX centre by taking another's electron.", "formula": "Zn64Se63Sb", "nearest_dopants_apart_ang": 16.0, "vectors_ang": [[0.0, 11.333, 11.333], [11.333, 0.0, 11.333], [11.333, 11.333, 0.0]]}, "structure": {"method": "r²SCAN in VASP 6.6.1 (our patched build), on a k-mesh of 3×3×3, through Γ, with our own optimiser. PBEsol first relaxed 6 starts with no symmetry in a cell of 64 atoms: the dopant on its site, with its neighbours moved out or in, with a bond broken in either of two ways, and shaken. r²SCAN then relaxed the lowest few there, each with the symmetry that it nearly had, and the best once more with no symmetry and a bond stretched. The lowest, and up to three others that might be lower at this concentration, were then relaxed in this cell. A form with less symmetry is taken only if it's lower by about 0.03 eV. In r²SCAN, a dopant whose valence differs from the replaced atom's began with a moment, and unless one is given lost it, or was lower without it. A hybrid's own relaxation, which wasn't run, might trap a carrier that this leaves free.", "site": "Se site, beside 4 Zn", "point_group": "3m", "keeps_the_site's_symmetry": false, "dopant's_move_ang": 0.05, "bonds_ang": ["Zn 2.540", "Zn 2.540", "Zn 2.540", "Zn 2.702"], "moment_bohr_magnetons": 1.0, "the_replaced_atom's_bonds_ang": ["Zn 2.454", "Zn 2.454", "Zn 2.454", "Zn 2.454"], "atoms_near_the_dopant_ang": ["Sb 0.000 0.000 0.000", "Zn 1.416 1.562 -1.416", "Zn -1.562 -1.416 -1.416", "Zn 1.416 -1.416 1.562", "Zn -1.560 1.560 1.560", "Se -0.046 -2.809 -2.809", "Se 2.809 0.046 -2.809", "Se 2.809 -2.809 0.046", "Se 0.003 2.874 2.874", "Se -2.874 -0.003 2.874", "Se -2.874 2.874 -0.003", "Se 2.860 2.910 0.027", "Se -2.910 -2.860 0.027", "Se 2.860 0.027 2.909", "Se -0.027 -2.860 2.909", "Se -2.910 0.027 -2.860", "Se -0.027 2.910 -2.860"], "other_forms": [{"energy_over_it_eV": 0.03, "site": "Se site, beside 4 Zn", "point_group": "-43m", "keeps_the_site's_symmetry": true, "dopant's_move_ang": 0.0, "bonds_ang": ["Zn 2.559", "Zn 2.559", "Zn 2.559", "Zn 2.559"], "moment_bohr_magnetons": 0.98}], "notes": ["Another site or form lies close, and the other methods might prefer it."]}, "lattice_strain": {"method": "r²SCAN in VASP 6.6.1 (our patched build): the doped cell's stress, less the undoped cell's and corrected for the plane waves' cutoff and the forces left on its atoms, over the host's stiffness. This is the strain that would free the cell, to first order, averaged over the dopant's orientations. It includes the free carriers' own effect. The bands below are at the undoped lattice, and the gap's further change is the undoped host's under this strain, in r²SCAN.", "known_error": "Against measured lattices, for 17 dopants in Si, Ge, diamond, GaAs, GaSb and two oxides, the median error in the strain over the dopants' density was 0.25 Å³, or 9%, with every sign right, which passed our check. In those oxides, Nb's in SrTiO₃ was 1% too large, and Sn's in In₂O₃ 37% too small. It has no layered host.", "mean_linear_strain_percent": 0.139, "linear_strain_over_the_dopants'_density_ang3": 4.03, "gap's_further_change_eV": -0.018}, "bands": {"method": "Each method is a self-consistent run in VASP 6.6.1 (our patched build) on the structure above, with a Gaussian smearing of 0.08 eV and no spin–orbit coupling. Our own script unfolds its orbitals by projecting them on the host's Bloch states. A doped cell's band edge is where most of the weight of the host's edge state has gone, so the dopant's own states may lie in the gap beyond it. Where the dopant splits degenerate states, an edge or valley is the mean of those that fold onto one k-point of the cell. Changes are from the same cell with no dopant, and an edge's own shift is against the mean potential at the cores of the host's atoms beyond the dopant's neighbours. A share on an atom is that of the weight within all the atoms' spheres. Carriers count as free where over half of their orbital (or 35%, if that gives a whole number of them) lies on the host's few states nearest the edge, or nearly all on its nearest dozen, and the edge itself holds some. Two filled orbitals that share one such state evenly count as one. The plane waves reach 430 eV, with the PAW files Sb_GW, Se_GW and Zn_GW. Levels are from the doped cell's valence edge, and their ranges are over the k-points that were run. The dopant's own are the states with over a quarter of their weight on it, within the energies that were looked at. For these levels, an edge that isn't well defined is taken as the undoped cell's, aligned by the potential at the cores, or, in a cell with no free carriers or partly filled band, as its lowest empty level, if that is higher.", "known_error": "Which of a dopant's carriers are bound, and its own levels, weren't checked against measurements, and one dopant in a cell can't be a mixture of charge states. Mo on 6.25% of In₂O₃'s In sites has no free electrons here in HSE06, though measured Mo-doped films have 2 to 5×10²⁰ cm⁻³. In our tests on F in ZnO and Al in Si, a cutoff of 620 eV with finer grids moved the meta-GGAs' change of gap, Fermi level and mass by at most 1%. For Al in 54 atoms of Si, a finer k-mesh moved HSE06's by 3%, 1% and under 1%. The array's shape matters. For 147 dopants in two shapes of cell, scaled to one concentration, r²SCAN's change of gap differed by a median of 0.012 eV (28% of it), and for one in ten by over 0.04 eV, or more than its own size.", "r²SCAN, a meta-GGA": {"k_mesh": "3×3×3, through Γ", "spin": "It was started with a moment, and the array's moments are all parallel. An edge's level is the two spins' mean.", "outcome": "It gives no free carriers.", "moment_bohr_magnetons": {"cell": 1.0, "in_the_dopant's_sphere": 0.36, "in_its_neighbours'": 0.08}, "undoped_gap_eV": 1.85, "conduction_edge": {"shift_eV": 0.041, "weight_kept_percent": 98, "on_the_dopant_percent": 0.6, "minority_spin_over_majority_eV": 0.003}, "valence_edge": {"note": "It isn't well defined, since the dopant spreads its weight over levels that lie well apart.", "split_in_the_majority_spin_between": [{"shift_eV": -0.161, "weight_percent": 12}, {"shift_eV": -0.119, "weight_percent": 39}, {"shift_eV": 0.162, "weight_percent": 21}, {"shift_eV": 0.282, "weight_percent": 26}]}, "gap_between_the_cell's_filled_and_empty_bands_at_the_k_points_run_eV": 0.152, "impurity_bands_in_the_gap": [{"spin": "majority", "mean_eV": 0.16, "range_eV": [0.05, 0.28], "filled_percent": 100, "on_the_dopant_percent": 30, "on_its_neighbours_percent": 14, "can_hold_electrons": 2}, {"spin": "minority", "mean_eV": 0.2, "range_eV": [0.05, 0.34], "filled_percent": 99, "on_the_dopant_percent": 34, "on_its_neighbours_percent": 16, "can_hold_electrons": 2}, {"spin": "minority", "mean_eV": 0.61, "range_eV": [0.5, 0.73], "filled_percent": 1, "on_the_dopant_percent": 43, "on_its_neighbours_percent": 17, "can_hold_electrons": 1}], "dopant's_own_levels": [{"shell": "p", "lies": "in the gap", "spin": "majority", "mean_eV": 0.08, "range_eV": [-0.18, 0.28], "filled_percent": 100, "on_the_dopant_percent": 31}, {"shell": "p", "lies": "in the gap", "spin": "minority", "mean_eV": 0.19, "range_eV": [0.09, 0.34], "filled_percent": 99, "on_the_dopant_percent": 35}, {"shell": "p", "lies": "in the gap", "spin": "minority", "mean_eV": 0.61, "range_eV": [0.5, 0.73], "filled_percent": 1, "on_the_dopant_percent": 43}], "energies_looked_at_eV": [-0.9, 4.7]}, "TASK, a meta-GGA made for band gaps": {"k_mesh": "3×3×3, through Γ", "spin": "It was started with a moment, and the array's moments are all parallel. An edge's level is the two spins' mean.", "outcome": "It gives no free carriers.", "moment_bohr_magnetons": {"cell": 1.0, "in_the_dopant's_sphere": 0.4, "in_its_neighbours'": 0.09}, "undoped_gap_eV": 2.81, "conduction_edge": {"shift_eV": 0.028, "weight_kept_percent": 98, "on_the_dopant_percent": 0.5, "minority_spin_over_majority_eV": 0.005}, "valence_edge": {"note": "It isn't well defined, since the dopant spreads its weight over levels that lie well apart.", "split_in_the_majority_spin_between": [{"shift_eV": -0.171, "weight_percent": 12}, {"shift_eV": -0.131, "weight_percent": 38}, {"shift_eV": 0.165, "weight_percent": 21}, {"shift_eV": 0.279, "weight_percent": 27}]}, "gap_between_the_cell's_filled_and_empty_bands_at_the_k_points_run_eV": 0.403, "impurity_bands_in_the_gap": [{"spin": "majority", "mean_eV": 0.17, "range_eV": [0.05, 0.28], "filled_percent": 100, "on_the_dopant_percent": 30, "on_its_neighbours_percent": 14, "can_hold_electrons": 2}, {"spin": "minority", "mean_eV": 0.25, "range_eV": [0.11, 0.38], "filled_percent": 100, "on_the_dopant_percent": 35, "on_its_neighbours_percent": 17, "can_hold_electrons": 2}, {"spin": "minority", "mean_eV": 0.87, "range_eV": [0.78, 0.97], "filled_percent": 0, "on_the_dopant_percent": 46, "on_its_neighbours_percent": 18, "can_hold_electrons": 1}], "dopant's_own_levels": [{"shell": "p", "lies": "in the gap", "spin": "majority", "mean_eV": 0.08, "range_eV": [-0.16, 0.28], "filled_percent": 100, "on_the_dopant_percent": 31}, {"shell": "p", "lies": "in the gap", "spin": "minority", "mean_eV": 0.24, "range_eV": [0.15, 0.38], "filled_percent": 100, "on_the_dopant_percent": 35}, {"shell": "p", "lies": "in the gap", "spin": "minority", "mean_eV": 0.87, "range_eV": [0.78, 0.97], "filled_percent": 0, "on_the_dopant_percent": 46}], "energies_looked_at_eV": [-1.0, 5.4]}, "LAK, a meta-GGA made for gaps and bonding": {"k_mesh": "3×3×3, through Γ", "spin": "It was started with a moment, and the array's moments are all parallel. An edge's level is the two spins' mean.", "outcome": "It gives no free carriers.", "moment_bohr_magnetons": {"cell": 1.0, "in_the_dopant's_sphere": 0.39, "in_its_neighbours'": 0.08}, "undoped_gap_eV": 2.322, "conduction_edge": {"shift_eV": 0.038, "weight_kept_percent": 98, "on_the_dopant_percent": 0.6, "minority_spin_over_majority_eV": 0.002}, "valence_edge": {"note": "It isn't well defined, since the dopant spreads its weight over levels that lie well apart.", "split_in_the_majority_spin_between": [{"shift_eV": -0.191, "weight_percent": 9}, {"shift_eV": -0.11, "weight_percent": 41}, {"shift_eV": 0.121, "weight_percent": 24}, {"shift_eV": 0.312, "weight_percent": 24}]}, "gap_between_the_cell's_filled_and_empty_bands_at_the_k_points_run_eV": 0.499, "impurity_bands_in_the_gap": [{"spin": "majority", "mean_eV": 0.19, "range_eV": [0.09, 0.31], "filled_percent": 100, "on_the_dopant_percent": 33, "on_its_neighbours_percent": 15, "can_hold_electrons": 2}, {"spin": "minority", "mean_eV": 0.24, "range_eV": [0.11, 0.38], "filled_percent": 100, "on_the_dopant_percent": 36, "on_its_neighbours_percent": 18, "can_hold_electrons": 2}, {"spin": "minority", "mean_eV": 0.97, "range_eV": [0.87, 1.07], "filled_percent": 0, "on_the_dopant_percent": 46, "on_its_neighbours_percent": 19, "can_hold_electrons": 1}], "dopant's_own_levels": [{"shell": "p", "lies": "in the gap", "spin": "majority", "mean_eV": 0.14, "range_eV": [-0.23, 0.31], "filled_percent": 100, "on_the_dopant_percent": 32}, {"shell": "p", "lies": "in the gap", "spin": "minority", "mean_eV": 0.24, "range_eV": [0.15, 0.38], "filled_percent": 100, "on_the_dopant_percent": 36}, {"shell": "p", "lies": "in the gap", "spin": "minority", "mean_eV": 0.96, "range_eV": [0.87, 1.07], "filled_percent": 0, "on_the_dopant_percent": 46}], "energies_looked_at_eV": [-0.9, 5.0]}, "no_result": {"HSE06": "It wasn't run in this cell."}, "agreement": "The methods agree on the number of free carriers."}, "run_times": ["PBEsol relaxation of a doped cell in VASP, 6 runs (64 atoms): 483 to 752 s each on 8 vCPUs (AMD EPYC, Intel Xeon).", "r²SCAN relaxation of a doped cell in VASP, 7 runs (64 to 128 atoms): 877 to 20,987 s each on 32 vCPUs (AMD EPYC, Intel Xeon).", "r²SCAN bands of the doped cell in VASP (128 atoms): 13,264 s on 32 vCPUs (AMD EPYC).", "r²SCAN bands of the undoped cell in VASP (128 atoms): 2,644 s on 32 vCPUs (Intel Xeon).", "TASK bands of the doped cell in VASP (128 atoms): 12,237 s on 32 vCPUs (AMD EPYC).", "TASK bands of the undoped cell in VASP (128 atoms): 9,332 s on 32 vCPUs (AMD EPYC).", "LAK bands of the doped cell in VASP (128 atoms): 8,568 s on 32 vCPUs (AMD EPYC).", "LAK bands of the undoped cell in VASP (128 atoms): 3,837 s on 32 vCPUs (Intel Xeon).", "r²SCAN stress of the doped cell in VASP (128 atoms): 10,798 s on 32 vCPUs (AMD EPYC).", "r²SCAN stress of the undoped cell in VASP (128 atoms): 3,725 s on 32 vCPUs (AMD EPYC)."]}